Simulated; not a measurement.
{"formula": "CuAlTe1.5S0.5", "space_group": "I-42d", "property": "random alloy", "of": {"alloy": "CuAl(Te1-xSx)2", "x": 0.25}, "method": {"name": "r²SCAN+rVV10 on a special quasirandom cell of 96 atoms, at 0 K and without the entropy of mixing; the gap is HSE06's without spin–orbit coupling, self-consistent on one k-point, plus what a dense mesh adds in the end members, and with degenerate band edges averaged", "program": "The DFT code, and icet 4.0 for the arrangement", "known_error": "In our tests on 14 alloys of tetrahedral semiconductors, the gap (with spin–orbit coupling, where that was calculated) was on average 0.2 eV narrower than the measured one (mostly at low temperature); and outside the nitrides the bowing was on average 0.1 eV off, and usually too small."}, "notes": ["A point with no name holds a band edge of an end member, and in the alloy may lie on a valley's slope.", "The distances are means over each shared site's 4 nearest atoms.", "The formation energy is relative to fcc Cu, fcc Al, orthorhombic S₈ and trigonal Te.", "Coordinates of k are in the reciprocal axes of the conventional cell."], "structure": {"cell": {"a": 5.839, "c": 11.556}, "sites": [["Cu", "4a", 0, 0, 0], ["Al", "4b", 0, 0, 0.5], [{"Te": 0.75, "S": 0.25}, "8d", 0.2455, 0.25, 0.125]], "relaxed_in": "r²SCAN+rVV10", "starting_structure": "one between the relaxed CuAlTe2 and CuAlS2, both begun in the structure of CuAlTe2, which is a calculated one from the Materials Project"}, "values": {"band_gap_eV": 2.03, "band_gap_with_spin_orbit_eV": 1.93, "gap_type": "direct", "valence_top_at": "Γ", "conduction_bottom_at": "Γ", "gaps_to_the_conduction_edge_at_other_points_eV": {"near k = (0.06, 0, 1)": 2.33, "zone-boundary point k = (0.5, 0.5, 0)": 2.62}, "bowing_at_this_x_eV": 2.45, "bowing_with_spin_orbit_eV": 2.35, "end_members_gaps_in_this_structure_eV": {"CuAlTe2": 2.27, "CuAlS2": 3.14}, "mixing_energy_meV_per_atom": 41.0, "interaction_parameter_eV_per_shared_site": 0.438, "formation_energy_eV_per_atom": -0.5, "density_g_per_cm3": 5.02, "volume_Å3_per_atom": 24.63, "volume_above_vegards_law_percent": 0.1, "mean_nearest_neighbour_distances_Å": {"Cu–Te": 2.57, "Cu–S": 2.36, "Al–Te": 2.61, "Al–S": 2.32}}, "ground_state": {"method": "r²SCAN+rVV10", "program": "dft", "energy_above_hull_meV_per_atom": 41}, "notes_on_the_results": {"notes": ["The gap with spin–orbit coupling is HSE06's, less the 0.10 eV that the coupling takes from r²SCAN+rVV10's gap in this cell.", "The structure is the supercell's average, in CuAlTe2's symmetry, and the atoms lie up to 0.74 Å from its sites. A learned potential took the relaxation's first steps, and DFT finished it."]}, "run_times": {"this_property": ["r²SCAN+rVV10 single point, 4 runs (8 atoms): from 4 s (32 k-points) to 13 s (96 k-points) on 4 vCPUs (AMD EPYC), summing to 31 s.", "r²SCAN+rVV10 relaxation (8 atoms, 75 k-points, 5 steps): 21 s on 4 vCPUs (AMD EPYC).", "r²SCAN+rVV10 single point with band energies, 3 runs (8 atoms): from 8 s (75 k-points, bands at 30 k-points) to 10 s (75 k-points, bands at 49 k-points) on 4 vCPUs (AMD EPYC), summing to 26 s.", "r²SCAN+rVV10+SOC single point with band energies, 2 runs (8 atoms): 22 s (12 k-points, bands at 3 k-points) and 31 s (32 k-points, bands at 9 k-points) on 4 vCPUs (AMD EPYC).", "r²SCAN+rVV10+SOC single point with band energies (8 atoms, 32 k-points, with a search for the band edges over many further k-points): 13 s on 16 vCPUs (AMD EPYC).", "The learned potential PET-MAD, first guess at the structure, which DFT may not use (8 atoms): 13 s on 4 vCPUs (AMD EPYC).", "r²SCAN+rVV10 single point, 3 runs (8 atoms): from 9 s (75 k-points, spin-polarised) to 9 s (96 k-points) on 4 vCPUs (AMD EPYC), summing to 27 s.", "r²SCAN+rVV10 relaxation (8 atoms, 75 k-points, 5 steps): 11 s on 4 vCPUs (AMD EPYC).", "r²SCAN+rVV10 relaxation (96 atoms, 2×2×2 k-mesh, 5 steps): 2.4 min on 16 vCPUs (AMD EPYC).", "r²SCAN+rVV10 single point with band energies, 3 runs (8 atoms): from 7 s (75 k-points, bands at 11 k-points) to 12 s (75 k-points, bands at 61 k-points) on 4 vCPUs (AMD EPYC), summing to 26 s.", "r²SCAN+rVV10 single point with band energies (96 atoms, 1 k-point, bands at 7 k-points): 65 s on 16 vCPUs (AMD EPYC).", "The learned potential PET-MAD, relaxations of the shaken end members, with the choice of their supercell (96 atoms): 69 s on 4 vCPUs (AMD EPYC).", "HSE06 single point with band energies, 2 runs (8 atoms, bands at 3 k-points): 37 s (12 k-points) and 43 s (75 k-points) on 16 vCPUs (AMD EPYC).", "HSE06 single point with band energies, 2 runs (8 atoms, bands at 3 k-points): 11 s (12 k-points) and 13 s (75 k-points) on 16 vCPUs (AMD EPYC).", "icet and the learned potential PET-MAD, search for a special quasirandom structure, and its relaxation to start DFT from (96 atoms): 95 s on 4 vCPUs (AMD EPYC).", "r²SCAN+rVV10+SOC single point with band energies (8 atoms, 12 k-points, bands at 3 k-points): 13 s on 4 vCPUs (AMD EPYC).", "r²SCAN+rVV10+SOC single point with band energies (96 atoms, 1 k-point, bands at 1 k-point): 97 s on 16 vCPUs (AMD EPYC).", "HSE06 single point with unfolded bands (96 atoms, 1 k-point, bands at 3 k-points): 33 min on 32 vCPUs (AMD EPYC).", "Together these used 20 vCPU-hours.", "Of these, the runs added for a random alloy's supercell (methods run: r²SCAN+rVV10, a learned potential, HSE06, r²SCAN+rVV10+SOC) used 20 vCPU-hours.", "A calculation may also rest on runs that weren't added for it.", "Its runs, timed or not, include those on its pure end members."]}}